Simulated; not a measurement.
{"formula": "SrPt3Ge2", "space_group": "C2/m", "property": "relaxed structure and formation energy", "method": {"name": "r²SCAN", "program": "our DFT code", "known_error": "On alloys and other crystals with few anions or none in our tests, it missed measured formation enthalpies by 0.05 eV per atom and volumes by 1.5% on average. Its competing phases and elements may have used any of our builds. Put on one zero, their energies agreed within 0.13 meV per atom in nine of ten, but about one magnetic run in fifty ended in another state."}, "notes": ["A learned potential took the relaxation's first steps, and DFT finished it. No distortion of lower symmetry was looked for, except any that an order of spins or orbitals brings, so the crystal may be unstable against one.", "The values with spin–orbit coupling rest on a further run, with no atom moved. All the others leave it out. In our tests on six compounds, our DFT code and VASP differed by 0.01 eV per atom on average in the coupling's effect on the formation energy.", "The hull is built from a list of measured and predicted phases of these elements, in the same method. Most of those were relaxed by a learned potential and then loosely by DFT, which in a few left the potential's cell as it was.", "In our tests the cohesive energies of 22 transition metals missed by 0.4 eV per atom on average, and a compound carries its elements' errors in proportion.", "The states at the Fermi level are averaged over about 0.1 eV.", "A label such as Pt1 counts that element's sites, in the structure's order.", "The formation energy is relative to fcc Sr (ferromagnetic in r²SCAN, unlike the real metal; the moments lower that metal by about 8 meV per Sr atom), fcc Pt and diamond Ge."], "values": {"formation_energy_eV_per_atom": -0.731, "energy_above_hull_meV_per_atom": 50, "cohesive_energy_eV_per_atom": 5.16, "band_gap_eV": 0.0, "states_at_fermi_level_per_eV_per_atom": 0.39, "unenhanced_sommerfeld_coefficient_mJ_per_K2_per_mol_of_atoms": 0.92, "density_g_per_cm3": 11.78, "volume_Å3_per_atom": 19.22, "magnetic_order": "none", "formation_energy_with_spin_orbit_eV_per_atom": -0.699, "band_gap_with_spin_orbit_eV": 0.0, "states_at_fermi_level_with_spin_orbit_per_eV_per_atom": 0.43, "dimensions_of_bonding": 3, "is_polar": false, "nearest_neighbours_Å": {"Pt–Ge": 2.46, "Sr–Pt": 3.24}, "neighbours": {"Sr": "8 Pt at 3.24 to 3.69 Å, 7 Ge at 3.31 to 3.55 Å and 2 Sr at 4.06 Å", "Pt1": "3 Ge (2 at 2.47 and 1 at 2.50 Å), 5 Pt (2 at 2.89, 1 at 2.93 and 2 at 2.99 Å) and 2 Sr at 3.41 and 3.42 Å [1 more Ge at 3.18 Å]", "Pt2": "4 Ge (2 at 2.48 and 2 at 2.73 Å), 5 Pt (1 at 2.88, 2 at 2.89 and 2 at 2.99 Å) and 3 Sr (2 at 3.33 and 1 at 3.69 Å)", "Pt3": "3 Ge (1 at 2.46 and 2 at 2.48 Å), 3 Pt (1 at 2.88 and 2 at 2.89 Å) and 3 Sr (1 at 3.24 and 2 at 3.39 Å) [2 more Pt at 3.37 Å]", "Ge1": "6 Pt (3 at 2.48, 1 at 2.50 and 2 at 2.73 Å) and 3 Sr (2 at 3.33 and 1 at 3.55 Å) [1 more Pt at 3.18 Å]", "Ge2": "4 Pt (1 at 2.46, 2 at 2.47 and 1 at 2.48 Å), 1 Ge at 2.51 Å and 4 Sr (2 at 3.31 and 2 at 3.35 Å)"}, "lowest_mixture_of_other_formulas": [{"formula": "SrPt2Ge2", "space_group": "P2_1/c", "share_of_atoms": 0.417, "formation_energy_eV_per_atom": -0.858, "structure_is_by_analogy": true}, {"formula": "SrPt5Ge3", "space_group": "Pnma", "share_of_atoms": 0.375, "formation_energy_eV_per_atom": -0.673, "structure_is_by_analogy": true}, {"formula": "SrPt3Ge", "space_group": "Cmcm", "share_of_atoms": 0.208, "formation_energy_eV_per_atom": -0.825, "structure_is_by_analogy": true}], "energy_above_that_mixture_meV_per_atom": 50}, "structure": {"cell": {"a": 15.329, "b": 4.185, "c": 7.866, "beta": 113.89}, "sites": [["Sr", "4i", 0.1593, 0, 0.0794], ["Pt", "4i", 0.0292, 0, 0.3444], ["Pt", "4i", 0.3203, 0, 0.5769], ["Pt", "4i", 0.3902, 0, 0.2877], ["Ge", "4i", 0.1753, 0, 0.6422], ["Ge", "4i", 0.4833, 0, 0.8299]], "relaxed_in": "r²SCAN", "before_relaxation": {"source": "a calculated one from the Alexandria database", "space_group": "C2/m", "cell": {"a": 15.597, "b": 4.214, "c": 7.887, "beta": 114.26}, "sites": [["Sr", "4i", 0.1587, 0, 0.0785], ["Pt", "4i", 0.0296, 0, 0.3478], ["Pt", "4i", 0.3196, 0, 0.5773], ["Pt", "4i", 0.3914, 0, 0.2907], ["Ge", "4i", 0.1771, 0, 0.6467], ["Ge", "4i", 0.4828, 0, 0.828]]}}, "notes_on_the_results": {"notes": ["Another structure of this formula, one built by analogy with a form of SrNi₃Ge₂, in space group P6_3/mmc, is level with the crystal, and has nearly the same volume.", "No lower state came from starting with parallel spins."]}, "run_times": {"relaxation_and_ground_state": ["The learned potential PET-MAD, first guess at the structure, which DFT may not use (12 atoms): 10 s on 4 vCPUs (AMD EPYC).", "Our DFT code, r²SCAN single point, 2 runs (12 atoms): 16 s (144 k-points, light settings) and 28 s (48 k-points, spin-polarised) on 4 vCPUs (Intel Xeon).", "Our DFT code, r²SCAN single point, 3 runs (12 atoms): from 7 s to 13 s (both of those: 144 k-points, spin-polarised, light settings) on 16 vCPUs (Intel Xeon), summing to 31 s.", "Our DFT code, r²SCAN relaxation (12 atoms, 200 k-points, 6 steps): 25 s on 16 vCPUs (Intel Xeon).", "Our DFT code, r²SCAN single point with band energies (12 atoms, 200 k-points, bands at 282 k-points): 23 s on 16 vCPUs (Intel Xeon).", "Our DFT code, r²SCAN single point with density of states (12 atoms, 80 k-points, 640-point k-mesh for the density of states): 31 s on 16 vCPUs (Intel Xeon).", "Our DFT code, r²SCAN+SOC single point with density of states (12 atoms, 80 k-points, 640-point k-mesh for the density of states): 66 s on 16 vCPUs (Intel Xeon).", "Together these used 51 vCPU-minutes."]}}